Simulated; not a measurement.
{"title": "H₂O adding across the Zr–O back bond of (*O)₂ZrF₂, on α-cristobalite SiO₂(101) with 4.9 single silanols per nm² (after 1 HF)", "sort": "addition across a back bond", "process": "chemical etching, by neutral molecules or atoms in a vacuum, with no ions, light or solvent", "equation": "(*O)₂ZrF₂ + H₂O(g) → (*O)ZrF₂(OH)···*OH", "notation": "A star marks an atom that is bound to the rest of the solid, a dot a dangling bond, and (g) one molecule or atom in the gas.", "surface": "α-cristobalite SiO₂(101) with 4.9 single silanols per nm². Zr took the place of the reacting Si atom. On the reacting Zr atom, F took the place of OH. The surface had already been through (*O)₃ZrF + HF(g) → (*O)₂ZrF₂···*OH. Each earlier step gave the lowest such product that a search found, whatever its barrier. The reacting atom also has a dative bond to *OH, which the step's equation leaves out.", "molecules": ["H₂O, water"], "series": [{"series": "A molecule breaks one of a surface atom's bonds (the proton's relay: none; the surface: α-cristobalite SiO₂(101) with 4.9 single silanols per nm²; the site: 1; the bond: to *O (a back bond); the atom's end groups: F₂; the atom's bonds to the solid: 2; the earlier steps: 1 × HF; the reacting element: Zr)", "what_changes": "the etchant", "here": "H₂O"}, {"series": "A molecule breaks one of a surface atom's bonds (the etchant: H₂O; the proton's relay: none; the surface: α-cristobalite SiO₂(101) with 4.9 single silanols per nm²; the site: 1; the bond: to *O (a back bond); the atom's end groups: F₂; the atom's bonds to the solid: 2; the earlier steps: 1 × HF)", "what_changes": "the reacting element", "here": "Zr"}, {"series": "A molecule breaks one of a surface atom's bonds (the etchant: H₂O; the proton's relay: none; the surface: α-cristobalite SiO₂(101) with 4.9 single silanols per nm²; the site: 1; the atom's end groups at first: F; the reacting element: Zr; the kind of bond: one to the solid; the earlier steps' gas: HF)", "what_changes": "the number of earlier steps on that atom", "here": "1, (*O)₂ZrF₂, bond to *O (a back bond)"}], "method": {"slab": "The slab was cut from the bulk crystal, with two sheets of tetrahedra. Its lowest layers are held at the bulk's places, and their cut bonds are capped with H. Its top was annealed with the learned potential PET-MAD-S 1.6, and r²SCAN+rVV10 then chose among several forms. For this record DFT relaxed all but the 40 held atoms of the slab's 113 (ZrSi₃₁H₁₆O₆₃F₂), in a periodic cell of 12.86 by 12.86 Å at 99° (1.63 nm²) that is 22.5 Å high. The cell's sides and the held atoms' places were set beforehand, with our DFT code, another plane-wave PAW code.", "dft": "Plane-wave PAW DFT in VASP 6.6.1, with a cutoff of 500 eV, the Γ point alone, Gaussian smearing of 0.01 eV and a dipole correction. Each gas is one molecule in a box, at the same cutoff. The PAW datasets are VASP's F_GW_new, H_GW, O_GW_new, Si and Zr_sv_GW, whose projectors are applied in real space on slabs. Structures were converged on r²SCAN+rVV10's own forces, to 0.03 eV/Å unless a doubt says otherwise, by our optimiser, in which a learned potential only chooses the next point. A few later relaxations took BFGS steps instead. Each energy is then a single point from a fresh start, with its total moment held at a whole number. Where a closed shell on a slab had orbitals that polarise easily, or a narrow gap, a start with opposed moments was tried too, and a triplet if that won, if the gap was narrow or, in r²SCAN+rVV10, if one atom had filled and empty levels close together. A molecule with a small gap was tried at other total moments. Other methods began from r²SCAN+rVV10's moments, and on a slab kept an open shell's total. The lowest state is given, and that search can miss a lower one. The values in HSE06-D3(BJ), rev-vdW-DF2 and RPBE are such single points on r²SCAN+rVV10's structures, and not those methods' own minima or saddles. RPBE has no dispersion term, so can put a state that dispersion binds, as it does a large adsorbed molecule, far too high. Short launches in RPBE start each run, seed its spins, and print the charges of r²SCAN+rVV10's orbitals, which they then hold still. Their energies and forces, of which VASP can warn, aren't used. HSE06's exact exchange is on VASP's coarser grid (PRECFOCK = Fast), which by an estimate puts about 1% of such cases off by 0.02 to 0.05 eV, or over 10% of a small value.", "search": "Paths were searched with the potential PET-MAD (PET-MAD-S 1.6, learned from r²SCAN without spin), with D3(BJ) added. From 2 choices of reacting atoms it relaxed 177 poses with the bonds half made, tried to climb from 26 of them to saddles, and drove the bonds from 16 other starts, and found 40 paths, repeats included. 6 of the lowest paths were then tried in DFT. The record gives one that runs downhill from the gas if there is one, and otherwise the lowest, preferring those without side reactions. Each saddle has a negative curvature in DFT, and was followed down on both sides. A lower path, or another reaction altogether, may exist. Any barrier between the gas and the path's start wasn't searched for in DFT. Beside those counts, a second search from 36 new starts, with another learned potential, offered DFT two further paths. The path that is given came from it. The lowest product was also sought by a second search, from new starts.", "zero_point_terms": "They are harmonic, from the vibrations of 11 atoms at and around the reacting bonds, with all the others held. DFT's are from central differences of 0.03 Å, which soften the turning of an X–H, so that a free H₂'s or HF's reads up to about 200i cm⁻¹. "}, "known_errors": ["Where 17 saddles from the same search were set against experiments, mostly for small molecules on silicon and metals, r²SCAN+rVV10's energy from the gas was off by 0.38 eV on average (70% of their mean size), and too low in 16. Against seven measured activation energies of eliminations from silanes, halodisilanes and germanes in the gas, r²SCAN+rVV10 with zero-point terms was off by 0.18 eV on average (8%), and missed our mark on the changes between like reactions (0.28 eV off, or about 100% of their mean size). On those molecules ωB97M-V (7%) and CCSD(T) (5%) met our marks. The highest step of one atom's removal didn't predict the measured activation energies of eight whole etches of Si and SiO₂, and missed our mark. Three of those, all by halogens or their atoms, had a stage for which no path to a stable product was found, and the other five were off by 0.8 eV on average (about 80%). These checks, and any counts of repeated searches, are from calculations in our DFT code, another code. The quickest 26 of 28 steps that were searched afresh in both codes had the same sort of outcome, though in one a search found only a part of the path. Their r²SCAN+rVV10 barriers and other energies differed by a mean 0.018 eV (under 2%), and by at most 0.05 eV but for two reaction energies (0.13 and 0.28 eV), whose searches probably found different products. The other 2 weren't compared.", "In a random 44 steps with a whole barrier, a harder search from another seed moved that by a mean 0.04 eV (3%), and lowered no highest saddle by over 0.05 eV, but in two it found only a barrier 0.3 or 0.5 eV (5 or 48%) higher. Of eight with a partial or stray path, it lowered one by 1.05 eV (75% of those barriers' mean). Of 11 with no barrier, it gave a saddle in one. ", "Energies are electronic ones, extrapolated to no smearing, with no zero-point, thermal or entropy terms and no spin–orbit coupling. They hold for this slab and coverage, and the slab's size wasn't varied for this case.", "A surface that earlier steps prepared may not be in its lowest form. "], "reacting_bonds": {"mechanism_searched": "The reacting Zr atom gains OH, and its O gains H. The learned potential found no product in which those two stay apart, so they may keep a dative bond (···).", "site_and_mechanism": "directly", "bonds_to_form": ["Zr81–O114", "O85–H115"], "bonds_to_break": ["O114–H115"], "bonds_free_to_break_or_stay": ["Zr81–O85"]}, "outcome": "One saddle was found on the path.", "values": [{"quantity": "barrier", "definition": "The energy of the saddle less that of the path's start.", "eV": {"r²SCAN+rVV10": 0.79, "HSE06-D3(BJ)": 0.79, "rev-vdW-DF2": 0.75, "RPBE": 0.75}, "agreement": "The slab's 3 methods with dispersion span 0.04 eV, or 5% of r²SCAN+rVV10's value.", "zero_point_term_to_add_eV": {"r²SCAN+rVV10": -0.12}}, {"quantity": "saddle's energy from the gas", "definition": "The energy of the saddle less that of the reactants apart. It's negative where the saddle lies below the gas's level.", "eV": {"r²SCAN+rVV10": -0.21, "HSE06-D3(BJ)": -0.08, "rev-vdW-DF2": -0.11, "RPBE": 0.35}, "agreement": "The slab's 3 methods with dispersion agree on the sign, and span 0.13 eV, or 62% of r²SCAN+rVV10's value. RPBE, without dispersion, has the opposite sign to r²SCAN+rVV10.", "zero_point_term_to_add_eV": {"r²SCAN+rVV10": -0.02}}, {"quantity": "reverse barrier", "definition": "The energy of the saddle less that of the path's end.", "eV": {"r²SCAN+rVV10": 0.04, "HSE06-D3(BJ)": 0.06, "rev-vdW-DF2": 0.02, "RPBE": 0.05}, "agreement": "The slab's 3 methods with dispersion span 0.04 eV.", "zero_point_term_to_add_eV": {"r²SCAN+rVV10": -0.07}}, {"quantity": "adsorption energy", "definition": "The energy of the path's start less that of the reactants apart. It's negative where the gas binds, before it reacts. Only places near the reacting sites were searched.", "eV": {"r²SCAN+rVV10": -1.0, "HSE06-D3(BJ)": -0.87, "rev-vdW-DF2": -0.85, "RPBE": -0.4}, "agreement": "The slab's 3 methods with dispersion agree on the sign, and span 0.15 eV, or 15% of r²SCAN+rVV10's value. RPBE, without dispersion, has the same sign as r²SCAN+rVV10.", "zero_point_term_to_add_eV": {"r²SCAN+rVV10": 0.1}}, {"quantity": "reaction energy", "definition": "The energy of the path's end less that of the reactants apart. It's negative where the step releases energy. The product is the minimum in which this path ends, and may not be the lowest.", "eV": {"r²SCAN+rVV10": -0.25, "HSE06-D3(BJ)": -0.14, "rev-vdW-DF2": -0.13, "RPBE": 0.29}, "agreement": "The slab's 3 methods with dispersion agree on the sign, and span 0.12 eV, or 48% of r²SCAN+rVV10's value. RPBE, without dispersion, has the opposite sign to r²SCAN+rVV10.", "zero_point_term_to_add_eV": {"r²SCAN+rVV10": 0.05}}, {"quantity": "reaction energy to the lowest product found", "definition": "The same equation's energy, to the lowest product found, which was built from another form of it by exchanging the places of unlike groups on one or two atoms, and relaxed by DFT. No path to that product was calculated. This case's series take this value. Its route or site: directly. In it O78 is bonded to H115, Si54 and Zr81; Zr81 is bonded to O114, F111, F112, O85, O57 and O78; O114 is bonded to H116 and Zr81; H115 is bonded to O78.", "eV": {"r²SCAN+rVV10": -0.39, "HSE06-D3(BJ)": -0.25, "rev-vdW-DF2": -0.28, "RPBE": 0.13}, "agreement": "The slab's 3 methods with dispersion agree on the sign, and span 0.14 eV, or 36% of r²SCAN+rVV10's value. RPBE, without dispersion, has the opposite sign to r²SCAN+rVV10."}], "rate_constants": {"about": "log₁₀ of rates in s⁻¹ over one saddle at one site, by harmonic transition-state theory. Each takes its method's energies, and r²SCAN+rVV10's quantum vibrations of the atoms that the zero-point terms cover, with those under 50 cm⁻¹ raised to that. The spread is that of the methods with dispersion. It isn't the whole error, since tunnelling, other paths, anharmonic motion and the other atoms' entropy are left out. None is given where a barrier is too low for the theory, or from a molecule that the method binds by under 3kT. They haven't been checked against measurements, and aren't rates of growth or etching.", "tables": [{"of": "From the gas over the saddle. It's for a free site and an ideal gas at 1 Torr, and holds while adsorbed molecules mostly desorb again. None is given where they would mostly fill the site.", "rates": [{"celsius": 250, "log10_per_second": {"r²SCAN+rVV10": 4.6, "HSE06-D3(BJ)": 3.3, "rev-vdW-DF2": 3.6, "RPBE": -0.8}, "spread_in_decades": 1.3}, {"celsius": 600, "log10_per_second": {"r²SCAN+rVV10": 3.8, "HSE06-D3(BJ)": 3.0, "rev-vdW-DF2": 3.2, "RPBE": 0.6}, "spread_in_decades": 0.8}]}, {"of": "From the path's start over the saddle. The molecule can desorb instead, so this doesn't rank gases by how readily they react.", "rates": [{"celsius": 25, "log10_per_second": {"r²SCAN+rVV10": 1.3, "HSE06-D3(BJ)": 1.2, "rev-vdW-DF2": 2.0, "RPBE": 1.9}, "spread_in_decades": 0.8}, {"celsius": 250, "log10_per_second": {"r²SCAN+rVV10": 6.1, "HSE06-D3(BJ)": 6.1, "rev-vdW-DF2": 6.5, "RPBE": 6.5}, "spread_in_decades": 0.4}, {"celsius": 600, "log10_per_second": {"r²SCAN+rVV10": 8.7, "HSE06-D3(BJ)": 8.7, "rev-vdW-DF2": 8.9, "RPBE": 8.9}, "spread_in_decades": 0.2}]}]}, "states": {"about": "All of these are r²SCAN+rVV10's, unless a key names another method. An atom's number is its place in the cell, and a bonded neighbour is any atom within about 1.3 times the sum of the covalent radii, which at a saddle can be a mere contact. Energies count from the surface before the step, with any arriving gas far away. An imaginary wavenumber is from DFT's curvature along a direction that the optimiser's model gave, so its size is roughly a lower limit. Stiff vibrations are the harmonic ones above 1300 cm⁻¹, of the atoms around the reacting bonds alone. A slab's gap and edges are those of the whole thin slab at its k-points, surface states and underside included, so they aren't the material's own. Where a molecule has no bound empty level, its LUMO is a state of its box. The dipole is the whole cell's, and is positive where its positive end is on top. Bader's charges are from VASP's smooth valence density, in basins that critic2 found, and in tests lay up to 0.23 e from those of our DFT code (about 6% of Si's, and 10% of H's). ", "in_order": [{"state": "the surface before the step", "is": "a minimum", "lengths_Å": {"Zr81–O85": 1.95}, "stiff_vibrations_per_cm": [3684], "bonded_neighbours_Å": {"Zr81": "F111 1.91, F112 1.97, O78 1.95, O85 1.95, O57 2.38", "O85": "Si61 1.61, Zr81 1.95"}, "bader_charges_e": {"Zr81": 2.73, "O85": -1.46}, "gap_eV": {"r²SCAN+rVV10": 6.18, "HSE06-D3(BJ)": 7.48}, "band_edges_from_the_vacuum_eV": {"r²SCAN+rVV10": {"highest_filled": -8.28, "lowest_empty": -2.11}, "HSE06-D3(BJ)": {"highest_filled": -9.22, "lowest_empty": -1.73}}, "dipole_e_Å": -0.34, "angles_deg": {"Zr81–O85–Si61": 155}}, {"state": "the arriving gas", "is": "a molecule of H₂O", "lengths_Å": {"O114–H115": 0.96}, "stiff_vibrations_per_cm": [1629, 3778, 3882], "bonded_neighbours_Å": {"O114": "H115 0.96, H116 0.96", "H115": "O114 0.96"}, "bader_charges_e": {"O114": -1.25, "H115": 0.62}, "homo_lumo_gap_eV": {"r²SCAN+rVV10": 7.19, "HSE06-D3(BJ)": 7.95}}, {"state": "the path's start", "is": "a minimum", "energy_eV": -1.0, "lengths_Å": {"Zr81–O114": 2.33, "O85–H115": 2.52, "O114–H115": 0.97, "Zr81–O85": 1.98}, "stiff_vibrations_per_cm": [1625, 3685, 3711, 3792], "bonded_neighbours_Å": {"Zr81": "F111 1.91, F112 2.02, O78 1.96, O85 1.98, O114 2.33, O57 2.42", "O85": "Si61 1.60, Zr81 1.98", "O114": "H115 0.97, H116 0.97, Zr81 2.33", "H115": "O114 0.97"}, "bader_charges_e": {"Zr81": 2.76, "O85": -1.48, "O114": -1.32, "H115": 0.68, "sum over the atoms from the gas": 0.05}, "gap_eV": {"r²SCAN+rVV10": 6.35, "HSE06-D3(BJ)": 7.63}, "dipole_e_Å": -0.3}, {"state": "the saddle", "is": "a saddle", "energy_eV": -0.21, "lengths_Å": {"Zr81–O114": 2.09, "O85–H115": 1.11, "O114–H115": 1.35, "Zr81–O85": 2.24}, "angles_deg": {"H115–O114–Zr81": 78, "O85–Zr81–O114": 65, "O114–H115–O85": 141, "Zr81–O85–H115": 76}, "imaginary_wavenumber_per_cm": 447, "stiff_vibrations_per_cm": [1897, 3718, 3834], "bonded_neighbours_Å": {"Zr81": "F111 1.91, F112 1.97, O78 1.98, O114 2.09, O85 2.24, O57 2.42", "O85": "H115 1.11, Si61 1.63, Zr81 2.24", "O114": "H116 0.96, Zr81 2.09", "H115": "O85 1.11"}, "bader_charges_e": {"Zr81": 2.77, "O85": -1.49, "O114": -1.31, "H115": 0.66, "sum over the atoms from the gas": 0.01}, "gap_eV": {"r²SCAN+rVV10": 6.02, "HSE06-D3(BJ)": 7.32}, "dipole_e_Å": -0.36}, {"state": "the path's end", "is": "a minimum", "energy_eV": -0.25, "lengths_Å": {"Zr81–O114": 2.0, "O85–H115": 1.0, "O114–H115": 1.71, "Zr81–O85": 2.31}, "stiff_vibrations_per_cm": [3144, 3727, 3852], "bonded_neighbours_Å": {"Zr81": "F111 1.92, F112 1.97, O114 2.00, O78 2.01, O85 2.31, O57 2.41", "O85": "H115 1.00, Si61 1.65, Zr81 2.31", "O114": "H116 0.96, Zr81 2.00", "H115": "O85 1.00"}, "bader_charges_e": {"Zr81": 2.77, "O85": -1.49, "O114": -1.31, "H115": 0.69, "sum over the atoms from the gas": 0.03}, "gap_eV": {"r²SCAN+rVV10": 6.07, "HSE06-D3(BJ)": 7.37}, "dipole_e_Å": -0.37}]}, "structures": {"about": "Positions in Å of the reacting groups and the atoms that hold them, with the vacuum along +z. The minima and saddles are r²SCAN+rVV10's. The slab is periodic in its plane, so two bonded atoms may be printed a cell apart.", "the path's start": "O57 5.34 11.23 11.61; Si61 7.43 14.15 11.87; O78 3.50 13.14 12.49; Zr81 4.92 12.45 13.66; O85 6.42 13.53 12.94; F111 4.34 13.35 15.25; F112 4.24 10.61 14.11; O114 6.75 11.48 14.72; H115 7.58 11.80 14.36; H116 6.83 10.52 14.79", "the saddle": "O57 5.34 11.14 11.72; Si61 7.48 14.14 11.84; O78 3.62 13.11 12.43; Zr81 4.80 12.28 13.78; O85 6.52 13.47 12.98; F111 4.01 13.26 15.22; F112 4.09 10.50 14.20; O114 6.67 11.82 14.60; H115 7.00 12.76 13.69; H116 7.19 11.02 14.69", "the path's end": "O57 5.35 11.08 11.77; Si61 7.52 14.13 11.82; O78 3.67 13.05 12.42; Zr81 4.82 12.20 13.83; O85 6.58 13.44 12.98; F111 4.02 13.27 15.21; F112 3.92 10.50 14.24; O114 6.55 11.63 14.66; H115 7.11 12.86 13.60; H116 7.08 10.87 14.90"}, "run_times": ["r²SCAN+rVV10 relaxation in VASP, with the learned potential PET-MAD choosing the steps (111 atoms): 1,102 s on 16 vCPUs (AMD EPYC).", "r²SCAN+rVV10 single point in VASP, after a rough start in RPBE, 18 runs (111 to 116 atoms): 223 to 726 s each on 32 vCPUs (AMD EPYC, Intel Xeon).", "search for the lowest product with the learned potential PET-MAD and D3(BJ), 5 runs (113 to 116 atoms): 278 to 739 s each on 16 vCPUs (AMD EPYC, Intel Xeon).", "r²SCAN+rVV10 relaxation in VASP, with the learned potential PET-MAD choosing the steps, 13 runs (111 to 116 atoms): 273 to 1,517 s each on 32 vCPUs (AMD EPYC, Intel Xeon).", "r²SCAN+rVV10 relaxation of a molecule in VASP, with the learned potential PET-MAD choosing the steps, 2 runs (2 to 3 atoms): 79 to 112 s each on 8 vCPUs (AMD EPYC).", "r²SCAN+rVV10 single point of a molecule in VASP, after a rough start in RPBE, 2 runs (2 to 3 atoms): 91 to 94 s each on 8 vCPUs (AMD EPYC).", "relaxations with the learned potential PET-MAD and D3(BJ) (113 atoms): 510 s on 8 vCPUs (AMD EPYC).", "search for the step's paths with the learned potential PET-MAD and D3(BJ) (116 atoms): 4,753 s on 16 vCPUs (AMD EPYC).", "starts for a second search with the learned potential PET-MAD and D3(BJ) (116 atoms): 473 s on 8 vCPUs (AMD EPYC).", "searches for saddles and their ends with a learned potential, and not DFT (116 atoms): 80 s on one shared H100.", "single points on a second search's paths with the learned potential PET-MAD and D3(BJ) (116 atoms): 190 s on 4 vCPUs (AMD EPYC).", "r²SCAN+rVV10 search for saddles and their ends in VASP, with the learned potential PET-MAD choosing the steps (116 atoms): 6,868 s on 32 vCPUs (AMD EPYC).", "first guesses at the step's saddles with the learned potential PET-MAD and D3(BJ) (116 atoms): 334 s on 16 vCPUs (AMD EPYC).", "relaxations with a learned potential, and not DFT (116 atoms): 51 s on one shared H100.", "checks of the proposed structures with the learned potential PET-MAD and D3(BJ) (116 atoms): 24 s on 8 vCPUs (AMD EPYC).", "r²SCAN+rVV10 relaxation in VASP, by BFGS steps (116 atoms): 1,567 s on 32 vCPUs (AMD EPYC).", "rev-vdW-DF2 single point in VASP, after a rough start in RPBE, 5 runs (113 to 116 atoms): 200 to 698 s each on 16 vCPUs (AMD EPYC, Intel Xeon).", "RPBE single point in VASP, after a rough start in RPBE, 5 runs (113 to 116 atoms): 179 to 485 s each on 16 vCPUs (AMD EPYC, Intel Xeon).", "HSE06-D3(BJ) single point in VASP, after a rough start in RPBE, 5 runs (113 to 116 atoms): 412 to 1,470 s each on 32 vCPUs (AMD EPYC, Intel Xeon).", "rev-vdW-DF2 single point of a molecule in VASP, after a rough start in RPBE (3 atoms): 38 s on 8 vCPUs (Intel Xeon).", "RPBE single point of a molecule in VASP, after a rough start in RPBE (3 atoms): 19 s on 8 vCPUs (Intel Xeon).", "HSE06-D3(BJ) single point of a molecule in VASP, after a rough start in RPBE (3 atoms): 25 s on 8 vCPUs (Intel Xeon).", "r²SCAN+rVV10 force constants by finite differences in VASP, 4 runs (113 to 116 atoms): 4,055 to 6,349 s each on 32 vCPUs (AMD EPYC, Intel Xeon).", "r²SCAN+rVV10 force constants by finite differences in VASP (3 atoms): 425 s on 8 vCPUs (Intel Xeon)."]}